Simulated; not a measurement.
{"material": "amorphous Zr₈₈Ti₁₂ oxide", "family": "optical oxide films and glasses", "design": {"base": "Zr", "second": "Ti", "second_percent": 12, "third": null, "third_percent": 0, "fourth": null, "fourth_percent": 0}, "nominal_atomic_percent": {"O": 66.67, "Ti": 4.0, "Zr": 29.33}, "method": "One cell of this glass, which learned potentials quenched from the melt and DFT then relaxed. One cell's values scatter about the glass's. Springs kept the hot anions from pairing. So fast a quench leaves more disorder than a real glass has, and the composition may really crystallise or unmix. VASP then calculated the cells in r²SCAN+rVV10 at one k-point, without spin. A cell counts as relaxed if no force is over 0.15 eV/Å. A learned potential proposes how the ions follow a strain or a field, and directions in which it slides are pinned. That can leave one cell's modulus a fifth too high. The moduli are Voigt's averages, an upper bound. Neighbours are counted within 1.32 times the cation's usual distance to its three nearest anions, and their means are over the cations. The mean bond length averages each kind of bond's median. The formation energy is from the elements' crystals and molecules, whose runs had their own cutoff and k-meshes, with no correction. The electrons' responses are plain r²SCAN's. The spectrum is of independent electrons on a finer mesh, with the empty bands raised by HSE06's shift. Tauc's line is fitted where α is 30,000 to 200,000 per cm, and no gap is given where it ends well below the cells' lowest transitions. The index is at 633 nm, from ε∞ in a finite field, with that spectrum's dispersion.", "check_against_measurements": {"summary": "Against measurements on dense films and bulk glasses of oxides and oxynitrides, this method's mean error, and its root-mean-square error in a change, were: density 1% low and 5% (45 cases); Young's modulus 18% low and 21% (29 cases); index 1% high and 3% (34 cases); dielectric constant κ 3% low and 37% (76 cases); Tauc gap 13% low and 23% (31 cases, and 1 with no value). Over amorphous materials of all sorts, they were 1% high and 2% for 50 bond lengths, and 1% high and 13% for 53 coordination numbers. No formation energy or thermal conductivity was compared.", "properties": {"density": {"bar": "met", "least_change_taken_as_resolved": "12%"}, "Young's modulus": {"bar": "missed, with an error in a change of 21% (23% among films), against a bar of 11% and 64% for predicting no change", "least_change_taken_as_resolved": "26%"}, "refractive index": {"bar": "missed, with an error in a change of 4.1% among films, against a bar of 3.5% and 19% for predicting no change", "least_change_taken_as_resolved": "7%"}, "dielectric constant κ": {"bar": "missed, with an error in a change of 37% (45% among films), against a bar of 15% and 90% for predicting no change", "least_change_taken_as_resolved": "57%"}, "Tauc gap": {"bar": "missed, with an error in a change of 23%, against a bar of 9% and 39% for predicting no change", "least_change_taken_as_resolved": "26%"}, "mean bond length": {"bar": "missed, with an error in a change of 2.7% among films, against a bar of 2% and 22% for predicting no change", "least_change_taken_as_resolved": "4%"}, "mean coordination number": {"bar": "missed, with an error in a change of 13% (15% among films), against a bar of 10% and 69% for predicting no change", "least_change_taken_as_resolved": "17%"}}}, "known_limit": "In the comparison with measurements, five of nine films with much La or Zr had a calculated κ of 1.6 to 1.8 times the measured one, though two of LaLuO₃ had a third too little. So a rise in κ that comes from adding either may not be real.", "atoms_in_the_cell": {"O": 66, "Ti": 4, "Zr": 29}, "density_g_per_cm3": 5.26, "youngs_modulus_gpa": 125.039, "mean_coordination": 6.364, "mean_bond_length_angstrom": 2.116, "formation_energy_ev_per_atom": -3.598, "bulk_modulus_gpa": 115.117, "shear_modulus_gpa": 47.4, "failures": [], "structure_from_the_learned_potential": {"cubic_cell_side_angstrom": 10.718, "positions_angstrom": {"O": [[7.077, 6.918, 7.388], [2.877, 8.31, 10.258], [8.881, 10.631, 7.207], [7.041, 8.057, 0.303], [3.497, 0.249, 8.465], [6.142, 2.384, 8.206], [9.877, 9.266, 5.408], [6.457, 3.026, 0.268], [9.182, 3.917, 2.269], [5.067, 4.616, 7.28], [9.483, 5.814, 10.115], [3.786, 3.762, 9.515], [10.008, 1.288, 1.653], [1.197, 4.668, 10.36], [3.826, 1.431, 0.616], [2.266, 1.791, 3.533], [8.206, 8.679, 3.411], [8.963, 8.35, 8.855], [5.755, 8.558, 3.267], [1.906, 4.83, 5.851], [9.137, 6.863, 6.021], [9.604, 3.325, 10.605], [1.643, 8.673, 7.131], [0.032, 8.674, 2.77], [5.622, 6.13, 1.56], [5.427, 6.084, 9.551], [0.415, 7.763, 10.54], [1.631, 1.696, 10.187], [4.331, 5.867, 4.245], [5.596, 0.843, 5.873], [7.021, 0.608, 1.532], [3.096, 6.329, 8.099], [4.466, 8.117, 6.002], [3.628, 7.6, 1.809], [1.342, 3.32, 8.109], [9.197, 9.631, 0.55], [8.387, 1.026, 10.165], [4.929, 0.564, 3.404], [0.195, 0.259, 3.823], [4.952, 8.475, 8.591], [0.472, 6.059, 7.935], [10.13, 1.833, 8.516], [7.853, 4.369, 8.496], [7.355, 5.655, 3.479], [6.893, 3.021, 2.913], [6.647, 10.531, 8.617], [4.839, 3.158, 4.6], [1.021, 10.294, 9.099], [10.077, 5.28, 4.293], [1.099, 3.404, 1.868], [3.304, 2.37, 6.741], [2.403, 8.868, 3.653], [8.252, 0.494, 3.972], [3.255, 10.391, 5.771], [4.216, 3.625, 1.844], [0.841, 7.269, 5.072], [10.191, 2.604, 4.453], [9.122, 6.783, 1.731], [6.753, 9.315, 6.018], [7.157, 4.559, 5.659], [9.739, 4.426, 6.764], [8.036, 2.191, 6.141], [0.983, 6.354, 2.196], [5.008, 9.75, 0.242], [0.839, 0.631, 6.261], [1.429, 10.194, 0.972]], "Ti": [[9.306, 7.599, 10.468], [8.094, 5.402, 6.986], [0.566, 2.052, 3.06], [0.375, 5.679, 6.038]], "Zr": [[4.039, 7.767, 3.924], [1.308, 9.39, 5.311], [8.592, 3.926, 4.214], [10.528, 0.575, 10.334], [3.627, 1.452, 4.902], [4.838, 7.626, 0.076], [1.683, 8.165, 1.576], [5.311, 1.803, 1.87], [10.555, 5.072, 1.192], [6.535, 10.21, 4.248], [5.027, 6.819, 7.491], [5.999, 2.919, 6.256], [2.997, 10.501, 10.411], [7.997, 1.407, 8.185], [7.19, 7.217, 2.255], [2.949, 4.324, 7.492], [4.834, 9.978, 7.173], [2.606, 3.265, 0.417], [1.574, 7.609, 8.712], [7.037, 10.085, 10.549], [5.815, 4.094, 9.39], [9.468, 10.16, 2.562], [9.879, 7.278, 3.919], [8.252, 2.508, 1.12], [9.64, 0.808, 5.516], [5.428, 4.698, 3.116], [8.447, 8.594, 6.913], [1.695, 1.301, 7.92], [10.325, 4.153, 8.889]]}}, "structure_relaxed_by_dft": {"cubic_cell_side_angstrom": 10.711, "positions_angstrom": {"O": [[7.051, 6.943, 7.404], [2.869, 8.303, 10.266], [8.888, 10.657, 7.225], [7.049, 8.035, 0.303], [3.528, 0.263, 8.488], [6.116, 2.376, 8.212], [9.847, 9.275, 5.406], [6.456, 2.995, 0.273], [9.223, 3.86, 2.328], [5.049, 4.63, 7.286], [9.475, 5.824, 10.072], [3.772, 3.751, 9.513], [10.021, 1.278, 1.637], [1.156, 4.599, 10.292], [3.776, 1.412, 0.661], [2.27, 1.823, 3.52], [8.191, 8.704, 3.387], [8.912, 8.382, 8.879], [5.766, 8.554, 3.267], [1.928, 4.834, 5.841], [9.086, 6.89, 6.038], [9.519, 3.369, 10.605], [1.67, 8.652, 7.105], [0.046, 8.609, 2.824], [5.638, 6.109, 1.56], [5.416, 6.077, 9.551], [0.394, 7.769, 10.527], [1.63, 1.664, 10.132], [4.39, 5.865, 4.271], [5.599, 0.859, 5.854], [7.002, 0.58, 1.548], [3.09, 6.344, 8.117], [4.477, 8.149, 5.993], [3.654, 7.616, 1.82], [1.328, 3.275, 8.033], [9.201, 9.612, 0.564], [8.383, 0.997, 10.174], [4.922, 0.563, 3.398], [0.225, 0.268, 3.815], [4.941, 8.483, 8.585], [0.479, 6.056, 7.905], [10.087, 1.872, 8.527], [7.823, 4.348, 8.48], [7.395, 5.659, 3.487], [6.905, 3.013, 2.922], [6.653, 10.52, 8.593], [4.85, 3.154, 4.568], [1.026, 10.24, 9.061], [10.074, 5.303, 4.296], [1.092, 3.391, 1.838], [3.368, 2.397, 6.732], [2.42, 8.867, 3.663], [8.286, 0.509, 3.942], [3.23, 10.43, 5.811], [4.223, 3.631, 1.824], [0.814, 7.266, 5.062], [10.225, 2.608, 4.492], [9.131, 6.766, 1.733], [6.76, 9.338, 5.978], [7.126, 4.58, 5.67], [9.7, 4.453, 6.734], [8.021, 2.215, 6.116], [1.098, 6.271, 2.045], [5.017, 9.749, 0.23], [0.816, 0.624, 6.27], [1.373, 10.182, 0.959]], "Ti": [[9.28, 7.582, 10.475], [8.061, 5.426, 6.999], [0.565, 2.062, 3.061], [0.395, 5.677, 6.012]], "Zr": [[4.059, 7.759, 3.93], [1.297, 9.383, 5.303], [8.603, 3.91, 4.271], [10.532, 0.515, 10.322], [3.634, 1.461, 4.882], [4.837, 7.624, 0.074], [1.685, 8.124, 1.591], [5.307, 1.793, 1.853], [10.517, 5.044, 1.169], [6.554, 10.229, 4.199], [5.003, 6.826, 7.482], [5.965, 2.93, 6.262], [2.99, 10.481, 10.407], [7.995, 1.439, 8.2], [7.185, 7.208, 2.258], [2.933, 4.332, 7.521], [4.849, 9.99, 7.165], [2.598, 3.236, 0.42], [1.544, 7.631, 8.718], [7.049, 10.062, 10.528], [5.805, 4.079, 9.402], [9.516, 10.136, 2.559], [9.776, 7.298, 3.997], [8.256, 2.487, 1.155], [9.627, 0.819, 5.518], [5.445, 4.68, 3.123], [8.408, 8.635, 6.938], [1.742, 1.273, 7.897], [10.311, 4.117, 8.861]]}}, "run_times": ["melt and quench on the learned potential PET-MAD-S 1.6 (with VASP's single points, to correct its pressure), 6 runs (99 atoms): 3,525 to 5,193 s each on 4 vCPUs (Intel Xeon).", "r²SCAN+rVV10 relaxation in VASP, 6 runs (99 atoms): 268 to 583 s each on 16 vCPUs (AMD EPYC, Intel Xeon).", "r²SCAN response to a field in VASP, 4 runs (99 atoms): 1,448 to 2,965 s each on 16 vCPUs (AMD EPYC).", "r²SCAN+rVV10 force constants in VASP, 4 runs (99 atoms): 513 to 1,031 s each on 16 vCPUs (AMD EPYC, Intel Xeon).", "r²SCAN+rVV10 elastic constants in VASP, 6 runs (99 atoms): 944 to 2,569 s each on 16 vCPUs (AMD EPYC, Intel Xeon).", "HSE06 levels in VASP, 4 runs (99 atoms): 163 to 235 s each on 16 vCPUs (AMD EPYC, Intel Xeon).", "r²SCAN optical spectrum in VASP, 4 runs (99 atoms): 522 to 876 s each on 16 vCPUs (AMD EPYC, Intel Xeon)."]}